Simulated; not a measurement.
{"formula": "BaHf(PO4)2", "space_group": "C2/m", "property": "relaxed structure and formation energy", "method": {"name": "r²SCAN", "program": "dft", "known_error": "On oxides and halides in our tests, it missed measured formation enthalpies by 0.07 eV per atom and volumes by 1% on average. Its competing phases and elements may have used any of our builds. Put on one zero, their energies agreed within 0.13 meV per atom in nine of ten, but about one magnetic run in fifty ended in another state."}, "notes": ["A learned potential took the relaxation's first steps, and DFT finished it. No distortion of lower symmetry was looked for, except any that an order of spins or orbitals brings, so the crystal may be unstable against one.", "The values with spin–orbit coupling rest on a further run, with no atom moved. All the others leave it out.", "The hull is built from a list of measured and predicted phases of these elements, in the same method. Most of those were relaxed by a learned potential and then loosely by DFT, which in a few left the potential's cell as it was.", "In our tests the cohesive energies of 22 transition metals missed by 0.4 eV per atom on average, and a compound carries its elements' errors in proportion.", "A label such as O1 counts that element's sites, in the structure's order.", "The formation energy is relative to bcc Ba, hcp Hf, black P (measured enthalpies usually start from red P or else from white P, which lies higher) and O₂ molecules.", "Our list of phases has no other structure of this formula, so none was compared.", "The gap in r²SCAN is typically 20 to 30% too narrow, by our tests."], "values": {"formation_energy_eV_per_atom": -3.103, "energy_above_hull_meV_per_atom": 0, "cohesive_energy_eV_per_atom": 6.26, "band_gap_eV": 5.62, "gap_is_direct": false, "least_direct_gap_eV": 5.7, "density_g_per_cm3": 4.7, "volume_Å3_per_atom": 14.9, "magnetic_order": "none", "formation_energy_with_spin_orbit_eV_per_atom": -3.102, "band_gap_with_spin_orbit_eV": 5.6, "least_direct_gap_with_spin_orbit_eV": 5.68, "dimensions_of_bonding": 3, "is_polar": false, "nearest_neighbours_Å": {"P–O": 1.51, "Hf–O": 2.02, "Ba–O": 2.83}, "neighbours": {"Ba": "10 O (4 at 2.83, 2 at 2.84 and 4 at 3.18 Å)", "Hf": "6 O (2 at 2.02 and 4 at 2.08 Å) [HfO₆ octahedron, angles 85 to 95°]", "P": "4 O (1 at 1.51, 1 at 1.53 and 2 at 1.55 Å)", "O1": "1 P at 1.53 Å and 1 Hf at 2.02 Å (P–O–Hf 154°)", "O2": "1 P at 1.51 Å and 3 Ba (1 at 2.84 and 2 at 3.18 Å)", "O3": "1 P at 1.55 Å, 1 Hf at 2.08 Å (P–O–Hf 139°) and 1 Ba at 2.83 Å"}, "shortest_distances_of_other_pairs_Å": {"Ba–Hf": 3.95}, "lowest_mixture_of_other_formulas": [{"formula": "BaHf4(PO4)6", "space_group": "R-3", "share_of_atoms": 0.729, "formation_energy_eV_per_atom": -3.065, "structure_is_by_analogy": true}, {"formula": "Ba3(PO4)2", "space_group": "R-3m", "share_of_atoms": 0.271, "formation_energy_eV_per_atom": -3.151, "structure_is_from": "the Materials Project"}], "energy_above_that_mixture_meV_per_atom": -15}, "structure": {"cell": {"a": 8.546, "b": 5.313, "c": 7.892, "beta": 93.46}, "sites": [["Ba", "2a", 0, 0, 0], ["Hf", "2c", 0, 0, 0.5], ["P", "4i", 0.3636, 0, 0.719], ["O", "4i", 0.2282, 0, 0.5828], ["O", "4i", 0.313, 0, 0.8991], ["O", "8j", 0.0349, 0.2637, 0.3111]], "relaxed_in": "r²SCAN", "before_relaxation": {"source": "a calculated one from the Materials Project", "space_group": "C2/m", "cell": {"a": 8.686, "b": 5.347, "c": 7.956, "beta": 93.59}, "sites": [["Ba", "2a", 0, 0, 0], ["Hf", "2c", 0, 0, 0.5], ["P", "4i", 0.3623, 0, 0.7203], ["O", "4i", 0.2234, 0, 0.5895], ["O", "4i", 0.3179, 0, 0.9026], ["O", "8j", 0.0383, 0.2633, 0.3133]]}}, "notes_on_the_results": {"notes": ["Through its 10 O, Ba shares edges with 6 Ba, 2 Hf and 4 P, and corners with 2 P. Through its 6 O, Hf shares edges with 2 Ba, and corners with 6 P. Through its 4 O, P shares edges with 2 Ba, and corners with 1 Ba and 3 Hf.", "The relaxed crystal is itself among the listed phases, one from the Materials Project, and the Materials Project or the COD lists a sample in its space group.", "No moments survive from a start with parallel spins.", "The band gap is indirect, from the zone-boundary point k = (0, 0, 0.5) to Γ. The least direct gap lies at a point near k = (0.16, 0, −0.13). Here k is in the reciprocal axes of the conventional cell."]}, "run_times": {"relaxation_and_ground_state": ["r²SCAN single point, 3 runs (12 atoms): from 8 s (36 k-points) to 14 s (240 k-points) on 4 vCPUs (AMD EPYC), summing to 31 s.", "r²SCAN relaxation (12 atoms, 48 k-points, 6 steps): 12 s on 4 vCPUs (AMD EPYC).", "r²SCAN single point with band energies (12 atoms, 48 k-points, bands at 116 k-points): 9 s on 16 vCPUs (AMD EPYC).", "r²SCAN single point with band energies, 4 runs (12 atoms, 48 k-points): from 7 s (bands at 7 k-points) to 10 s (bands at 30 k-points) on 4 vCPUs (AMD EPYC), summing to 33 s.", "r²SCAN+SOC single point with band energies (12 atoms, 36 k-points, bands at 12 k-points): 7 s on 16 vCPUs (AMD EPYC).", "Together these used 9.3 vCPU-minutes."]}}